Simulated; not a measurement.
{"material": "amorphous SiO₂/largely crystalline HfO₂ with an oxide layer of 50% In and 50% Mo", "family": "dipole layers between amorphous silica and largely crystalline hafnia", "design": {"dopant": "Mo", "codopant": "In", "share": 50}, "added_cations_1e14_per_cm2": {"In": 3.63, "Mo": 3.63}, "method": "Learned potentials made this structure. NEP89 quenched the two films, and PET-MAD relaxed them, and then, with every mass set to 25 u, melted the middle of the stack at 5000 K, held it at 3200 K for 4.5 ps, cooled it to 1400 K in 9 ps and then to 100 K, and relaxed it. r²SCAN at 500 eV (PAW, Γ point, dipole correction) then relaxed it for up to 12 steps, towards 0.12 eV/Å. Atoms tagged 0 stayed where the potentials put them, and those tagged 2 moved as one body. The undoped stacks' and crystalline oxides' values were calculated beforehand in the DFT code, with the same PAW files. A threshold shift is the vacuum step of a blank, which is the same stack with a layer of HfO₂, less this stack's.", "check_against_measurements": "This method missed its check: for six elements, differences between mean shifts were 0.32 V off, where 0.25 was allowed and predicting no change gives 0.44. That supports a large change's direction, and not its size. The other quantities are unchecked. No measured shift was compared for In. No measured shift was compared for Mo.", "limits": "There is no silicon channel, gate metal or fixed charge, and the layer was put at the interface by hand. The potentials have no explicit long-range electrostatics. PET-MAD's energies favour large dipoles more than r²SCAN's do, so it probably exaggerates differences between layers. The slab's free faces can set its gap. The melt's height is fixed by an assumed volume for each oxide, which the added thickness mostly repeats.", "note": "This is one small glass. Its step scatters from glass to glass by 0.6 to 1.2 V, depending on the layer, so only the mean of many is a prediction. A state's shares are as the DFT code divides it among the atoms, and another division would give other shares.", "zero_of_the_shifts": "The blank only adds HfO₂ to HfO₂, which should shift nothing, yet its vacuum step lies 0.26 ± 0.05 V from that of the stack with no layer, for an unknown cause. So the zero of these shifts is unsure by about that much, and those from the blank were mostly more negative than the measured ones. This layer's mean shift is negative from the blank and positive from the stack with no layer, so the calculation doesn't show which way it moves a threshold.", "threshold_shift_of_all_cells_V": {"mean": -0.236, "standard_error": 0.079, "cells": 126, "mean_from_the_stack_with_no_layer": 0.022}, "r2SCAN": {"vacuum_step_hafnia_less_silica_eV": -2.076, "slab_gap_eV": 2.839, "highest_filled_state_shares": {"O": 0.96, "Si": 0.03, "Hf": 0.0, "Mo": 0.0, "In": 0.01}, "lowest_empty_state_shares": {"O": 0.38, "Si": 0.01, "Hf": 0.01, "Mo": 0.59, "In": 0.01}, "threshold_shift_V": 0.491, "largest_force_left_eV_per_angstrom": 0.073, "dopants": {"In": {"effective_coordination_number": 4.88, "oxygen_bond_angstrom": 2.136, "share_of_its_oxygens_on_Si": 0.25, "share_of_its_oxygens_on_Hf": 0.44}, "Mo": {"effective_coordination_number": 3.97, "oxygen_bond_angstrom": 1.792, "share_of_its_oxygens_on_Si": 0.22, "share_of_its_oxygens_on_Hf": 0.39}}, "Si_O_Si_bridges": 44, "oxygens_on_one_Si": 8, "O_O_bonds": 0}, "structure_from_the_learned_potentials": {"cell_angstrom": [10.5, 10.5, 30.0], "elements": "O O Si O O O O Si O O O Si O O O Si O Si Si O O O O O O O Si O Si Si O O O Si O O Si O Si O Si O O O O Si O O Si O Si O O O O Si O O Si O O Si Si O O Si Si O Si Si O O O Hf O Hf O Hf Hf Hf Hf Hf O O O O O Hf O O O O O O O Hf O Hf O Hf O Hf O O Hf O Hf O Hf O O O Hf O O O O Hf O O O O O Hf O Hf Hf O O O Hf O Hf O O O O Hf O Hf O O O O O Mo O O O O O Mo In O O O O O O O O In In Mo O Mo O O In O", "tags": "01110110011110011111010011011001010100000110011000001100011110110000110111122212122222121112121122212221112212111122212212121121121111112222212111111111111111111111111111", "positions_angstrom": [[8.967, 6.445, 8.315], [3.007, 3.385, 16.946], [10.362, 2.193, 13.995], [4.889, 6.794, 9.883], [9.405, 0.626, 8.201], [8.472, 6.992, 12.934], [9.429, 4.67, 10.47], [9.169, 3.607, 6.446], [5.308, 5.463, 5.487], [6.208, 3.286, 14.35], [7.333, 9.21, 12.352], [7.378, 7.647, 11.958], [3.559, 7.675, 12.112], [7.286, 8.563, 8.078], [1.901, 3.538, 7.728], [0.885, 9.644, 13.672], [8.33, 0.349, 10.583], [2.083, 4.364, 9.121], [9.587, 10.44, 9.64], [2.654, 9.455, 9.725], [4.008, 9.13, 7.568], [3.696, 4.632, 9.119], [6.119, 5.39, 7.92], [0.86, 5.498, 8.988], [3.01, 0.857, 11.293], [7.444, 1.336, 12.889], [3.455, 10.267, 8.563], [8.015, 3.908, 12.524], [1.866, 10.279, 10.883], [6.698, 5.622, 6.368], [3.082, 10.198, 5.406], [0.493, 0.414, 10.284], [2.336, 0.606, 7.739], [7.224, 0.214, 11.779], [7.866, 4.524, 6.021], [2.157, 9.145, 14.6], [9.377, 0.523, 6.574], [7.292, 7.122, 6.012], [1.704, 3.716, 6.125], [3.676, 7.601, 5.272], [1.979, 0.696, 6.144], [1.386, 9.419, 12.156], [6.014, 6.85, 12.244], [3.804, 6.419, 7.452], [4.608, 0.813, 9.086], [3.384, 3.681, 11.652], [5.688, 0.365, 11.314], [8.884, 2.026, 6.122], [8.414, 7.812, 8.989], [9.402, 3.874, 8.031], [4.685, 5.792, 8.643], [0.396, 0.261, 5.996], [2.051, 3.708, 10.626], [3.05, 3.17, 13.127], [2.661, 4.949, 5.562], [9.754, 5.168, 8.936], [0.123, 4.007, 5.764], [10.396, 2.848, 12.486], [7.527, 2.787, 13.639], [4.032, 5.166, 11.83], [7.748, 7.421, 10.403], [7.172, 8.71, 6.445], [9.526, 4.168, 12.011], [4.597, 2.796, 10.963], [8.358, 9.813, 6.076], [4.127, 9.036, 5.951], [3.829, 6.07, 5.869], [2.122, 2.226, 5.568], [4.601, 6.636, 11.479], [4.495, 1.222, 10.682], [5.762, 9.239, 5.779], [9.626, 8.833, 9.339], [6.799, 0.35, 16.466], [9.198, 0.495, 20.631], [4.162, 9.799, 17.28], [3.867, 9.429, 23.193], [0.365, 5.547, 24.673], [2.114, 1.592, 24.297], [7.379, 8.387, 19.298], [7.362, 4.185, 23.203], [5.549, 5.817, 20.595], [2.115, 6.844, 24.301], [9.105, 5.595, 22.722], [7.367, 7.992, 24.728], [9.102, 0.344, 22.71], [0.364, 7.99, 24.724], [3.953, 1.759, 20.574], [0.364, 4.181, 23.199], [5.604, 7.227, 19.008], [2.079, 9.49, 19.08], [9.087, 9.642, 19.046], [5.617, 8.314, 22.912], [2.207, 1.91, 18.821], [2.114, 5.594, 22.718], [7.774, 3.87, 17.23], [9.168, 5.23, 17.35], [7.362, 2.74, 24.726], [7.364, 9.43, 23.194], [9.111, 3.068, 22.91], [9.152, 5.742, 20.634], [9.114, 8.314, 22.909], [0.363, 9.43, 23.195], [7.359, 0.298, 24.668], [7.389, 6.962, 20.753], [7.252, 3.399, 19.073], [0.342, 9.617, 21.01], [9.11, 1.594, 24.296], [5.613, 3.068, 22.912], [2.025, 0.652, 20.483], [5.616, 5.596, 22.72], [0.378, 4.556, 21.158], [0.885, 2.763, 15.143], [2.049, 5.656, 20.681], [6.941, 8.237, 17.193], [3.866, 0.295, 24.666], [2.116, 3.065, 22.907], [0.365, 2.738, 24.719], [0.215, 8.414, 19.139], [5.612, 0.345, 22.708], [3.865, 7.989, 24.724], [7.385, 9.697, 21.08], [2.115, 8.315, 22.909], [3.827, 4.431, 21.052], [5.616, 6.844, 24.306], [4.92, 7.977, 15.158], [3.712, 3.27, 19.086], [5.612, 1.59, 24.296], [9.006, 6.952, 18.729], [10.259, 2.174, 17.749], [0.356, 0.297, 24.666], [5.652, 0.628, 20.643], [5.739, 9.784, 19.177], [4.002, 8.567, 19.336], [4.485, 1.547, 15.617], [3.914, 9.749, 21.022], [0.461, 6.949, 20.431], [7.361, 5.548, 24.684], [9.113, 6.845, 24.305], [3.861, 2.737, 24.726], [3.865, 4.181, 23.2], [2.112, 0.342, 22.714], [1.594, 0.638, 16.576], [3.864, 5.547, 24.675], [7.268, 4.443, 21.014], [0.29, 1.609, 20.626], [5.457, 7.338, 16.723], [10.143, 8.619, 13.965], [5.519, 4.448, 19.095], [5.971, 5.753, 16.488], [7.459, 1.652, 20.153], [0.47, 4.603, 17.046], [9.966, 6.74, 14.053], [3.209, 7.238, 14.03], [9.102, 6.244, 15.498], [0.917, 7.709, 17.405], [8.874, 2.53, 14.579], [3.662, 7.026, 20.597], [9.06, 4.371, 19.241], [5.414, 2.012, 18.365], [2.532, 4.95, 18.906], [3.568, 7.372, 17.465], [2.228, 9.146, 16.68], [2.267, 5.61, 16.882], [1.246, 2.324, 16.955], [0.291, 0.623, 13.876], [5.252, 0.766, 16.959], [3.508, 5.518, 15.202], [10.315, 5.324, 12.892], [4.211, 3.572, 14.761], [1.171, 6.655, 14.596]]}, "structure_after_r2SCAN": {"cell_angstrom": [10.5, 10.5, 30.0], "elements": "O O Si O O O O Si O O O Si O O O Si O Si Si O O O O O O O Si O Si Si O O O Si O O Si O Si O Si O O O O Si O O Si O Si O O O O Si O O Si O O Si Si O O Si Si O Si Si O O O Hf O Hf O Hf Hf Hf Hf Hf O O O O O Hf O O O O O O O Hf O Hf O Hf O Hf O O Hf O Hf O Hf O O O Hf O O O O Hf O O O O O Hf O Hf Hf O O O Hf O Hf O O O O Hf O Hf O O O O O Mo O O O O O Mo In O O O O O O O O In In Mo O Mo O O In O", "tags": "01110110011110011111010011011001010100000110011000001100011110110000110111122212122222121112121122212221112212111122212212121121121111112222212111111111111111111111111111", "positions_angstrom": [[8.967, 6.445, 8.315], [2.978, 3.534, 16.917], [10.378, 2.261, 13.959], [4.895, 6.806, 9.869], [9.405, 0.626, 8.201], [8.456, 7.041, 12.933], [9.423, 4.715, 10.472], [9.169, 3.607, 6.446], [5.308, 5.463, 5.487], [6.235, 3.347, 14.35], [7.358, 9.263, 12.353], [7.364, 7.703, 11.951], [3.489, 7.672, 12.029], [7.286, 8.563, 8.078], [1.901, 3.538, 7.728], [0.882, 9.712, 13.631], [8.325, 0.386, 10.57], [2.082, 4.369, 9.115], [9.58, 10.45, 9.638], [2.647, 9.456, 9.719], [4.008, 9.13, 7.568], [3.695, 4.637, 9.123], [6.119, 5.39, 7.92], [0.86, 5.498, 8.988], [3.006, 0.867, 11.279], [7.44, 1.409, 12.851], [3.455, 10.267, 8.563], [8.038, 3.988, 12.539], [1.859, 10.295, 10.858], [6.698, 5.622, 6.368], [3.082, 10.198, 5.406], [0.487, 0.433, 10.273], [2.336, 0.606, 7.739], [7.224, 0.26, 11.766], [7.866, 4.524, 6.021], [2.17, 9.243, 14.541], [9.377, 0.523, 6.574], [7.292, 7.122, 6.012], [1.704, 3.716, 6.125], [3.676, 7.601, 5.272], [1.979, 0.696, 6.144], [1.368, 9.435, 12.126], [5.977, 6.948, 12.248], [3.804, 6.419, 7.452], [4.608, 0.813, 9.086], [3.398, 3.702, 11.633], [5.682, 0.378, 11.318], [8.884, 2.026, 6.122], [8.414, 7.812, 8.989], [9.402, 3.874, 8.031], [4.685, 5.792, 8.643], [0.396, 0.261, 5.996], [2.059, 3.725, 10.625], [3.064, 3.2, 13.114], [2.661, 4.949, 5.562], [9.754, 5.168, 8.936], [0.123, 4.007, 5.764], [10.412, 2.923, 12.463], [7.545, 2.844, 13.622], [4.083, 5.172, 11.828], [7.737, 7.44, 10.406], [7.172, 8.71, 6.445], [9.543, 4.246, 12.013], [4.601, 2.804, 10.949], [8.358, 9.813, 6.076], [4.127, 9.036, 5.951], [3.829, 6.07, 5.869], [2.122, 2.226, 5.568], [4.591, 6.661, 11.456], [4.494, 1.23, 10.674], [5.762, 9.239, 5.779], [9.62, 8.838, 9.357], [6.832, 0.556, 16.426], [9.186, 0.669, 20.541], [4.19, 9.909, 17.194], [3.847, 9.618, 23.105], [0.345, 5.737, 24.585], [2.094, 1.782, 24.209], [7.368, 8.566, 19.2], [7.342, 4.374, 23.115], [5.538, 5.999, 20.508], [2.095, 7.034, 24.213], [9.085, 5.784, 22.634], [7.347, 8.182, 24.64], [9.083, 0.534, 22.622], [0.345, 8.18, 24.636], [3.938, 1.941, 20.536], [0.344, 4.371, 23.111], [5.593, 7.416, 18.936], [2.074, 9.643, 19.0], [9.063, 9.824, 18.955], [5.598, 8.504, 22.825], [2.211, 2.054, 18.766], [2.094, 5.783, 22.63], [7.767, 3.978, 17.17], [9.142, 5.359, 17.279], [7.342, 2.929, 24.638], [7.344, 9.62, 23.106], [9.091, 3.258, 22.822], [9.149, 5.933, 20.548], [9.094, 8.504, 22.822], [0.344, 9.619, 23.107], [7.339, 0.487, 24.58], [7.373, 7.141, 20.664], [7.225, 3.563, 19.008], [0.322, 9.787, 20.916], [9.09, 1.784, 24.208], [5.593, 3.258, 22.824], [2.012, 0.813, 20.408], [5.596, 5.786, 22.632], [0.361, 4.748, 21.071], [0.894, 2.864, 15.091], [2.035, 5.848, 20.591], [6.914, 8.416, 17.105], [3.846, 0.484, 24.578], [2.096, 3.255, 22.819], [0.345, 2.927, 24.631], [0.186, 8.588, 19.036], [5.592, 0.535, 22.62], [3.845, 8.179, 24.636], [7.362, 9.875, 20.993], [2.095, 8.504, 22.821], [3.799, 4.61, 20.968], [5.596, 7.033, 24.218], [4.916, 8.089, 15.05], [3.693, 3.447, 19.03], [5.593, 1.78, 24.208], [8.995, 7.129, 18.651], [10.281, 2.292, 17.709], [0.337, 0.487, 24.578], [5.639, 0.816, 20.554], [5.731, 9.986, 19.075], [3.996, 8.744, 19.248], [4.476, 1.706, 15.645], [3.916, 9.921, 20.934], [0.452, 7.132, 20.331], [7.342, 5.737, 24.596], [9.094, 7.035, 24.218], [3.842, 2.927, 24.638], [3.845, 4.371, 23.112], [2.092, 0.532, 22.626], [1.623, 0.768, 16.518], [3.845, 5.737, 24.587], [7.23, 4.621, 20.941], [0.281, 1.774, 20.56], [5.443, 7.494, 16.633], [10.144, 8.691, 13.934], [5.496, 4.627, 19.014], [6.002, 5.918, 16.43], [7.462, 1.831, 20.095], [0.432, 4.729, 16.973], [9.958, 6.822, 14.028], [3.186, 7.32, 13.969], [9.066, 6.382, 15.479], [0.912, 7.862, 17.333], [8.89, 2.562, 14.553], [3.65, 7.205, 20.515], [9.02, 4.548, 19.186], [5.402, 2.157, 18.356], [2.508, 5.131, 18.822], [3.566, 7.502, 17.382], [2.247, 9.28, 16.61], [2.208, 5.768, 16.78], [1.263, 2.45, 16.9], [0.307, 0.694, 13.839], [5.276, 0.902, 16.945], [3.529, 5.622, 15.155], [10.343, 5.408, 12.876], [4.245, 3.702, 14.697], [1.169, 6.74, 14.62]]}, "run_times": ["melt and quench of 2 cells with the learned potential PET-MAD, 64 runs (170 atoms): 1,964 to 9,350 s each on 4 vCPUs (AMD EPYC, Intel Xeon).", "r²SCAN relaxation, 128 runs (170 atoms): 116 to 1,309 s each on 16 vCPUs (AMD EPYC, Intel Xeon).", "HSE06 single point, 4 runs (170 atoms): 805 to 995 s each on 16 vCPUs (Intel Xeon)."]}